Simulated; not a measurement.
{"property": "migration barrier of a dopant or an impurity", "host": "ZrSiO4", "host_structure": "zircon-type", "guest": "Cu", "defect": "interstitial Cu", "charge": 2, "unpaired_electrons": 1, "choice_of_charge": "A rough first look in r²SCAN tried the charges +2, +1 and 0. This one was taken as the lowest of those over part of the gap. It needn't be the stable one at a given Fermi level.", "definition": "The highest point of the lowest path that was found on which the guest can travel without end in at least one direction, counted from the defect's lowest form (a form is a relaxed local minimum), at a fixed charge and spin. As for diffusion in equilibrium, the path needn't pass through that form, though a guest that starts there has to get out of it first. The guest may take a host atom's site while that atom stays beside it (within 3.3 Å for the lowest form, unless the path has a lower one, and about 4.7 Å on the way, or 0.3 Å more in the larger cell). It leaves out the energy to form the defect, and any trapping at others.", "method": "Plane-wave PAW DFT in our DFT code, on the host's r²SCAN lattice, with the supercell fixed and all atoms free. Forms were relaxed from many starts and joined by climbing-image elastic bands, in r²SCAN at 420 eV, in 96 sites with one mean-value k-point. The search then went on from its low forms and hops in 324 sites with the Γ point. In all it took 67 relaxations and 33 bands in r²SCAN. r²SCAN's barrier is from single points on the deciding structures, at 520 eV with one mean-value k-point. HSE06's adds to each of those the change from r²SCAN to HSE06 in the 96-site cell, where both relaxed the forms and the bands. HSE06 had no search of its own. The number of unpaired electrons was held, and a path on which it changes could be lower. A charged cell has a uniform background, and no correction, which would nearly cancel in a barrier. There is no zero-point, thermal, spin–orbit or added dispersion term.", "known_errors": "Against measured barriers of interstitials, r²SCAN missed 13 in covalent semiconductors, mostly silicon, by 0.11 eV on average (at worst 0.75 too low); 5 of H, Li and He in TiO₂, SnO₂ and In₂O₃ by 0.42 eV on average (at worst 1.15 too low); and 10 loosely measured ones, most in nitrides, by 0.43 eV on average (at worst 1.15 too low). HSE06 did about as well. None was of a halogen or in HfO₂, ZrO₂ or Al₂O₃, and a measured barrier can include trapping or be along a harder direction. The search can miss a lower form or path. A second one, with other random starts and twice the effort, moved 3 of 97 barriers by over 0.1 eV. VASP, on the same structures, came within 0.02 eV of 18 r²SCAN barriers of closed-shell defects in hosts with a gap, on average, and 0.11 at worst.", "migration_barrier_eV": {"r2SCAN": 0.31, "HSE06": 0.31}, "r2SCAN_barrier_is_for_travel": "along [0 0 1]", "directions": {"about": "These are r²SCAN's as relaxed, and those by extent count from form A. Directions and planes are in the conventional cell, and stand for their equivalents, which together may span more dimensions than one path does. All but the lowest had a lighter search, and so are upper bounds.", "r2SCAN_barriers_by_extent_of_travel_eV": {"along [0 0 1]": 0.31, "in all three dimensions": 2.31}}, "path": {"about": "Structures and energies here are r²SCAN's as relaxed, before the final single points, and energies count from form A. A letter stands for all of a form's copies by symmetry, and a hop may be taken either way. Up to five of the lowest forms are listed, with those on the path. Other atoms than those named may lie well off their sites.", "forms": {"A": {"r2SCAN_energy_eV": 0.0, "is": "Cu between the sites. Nearest to the guest are 2 O at 1.86 Å and 4 O at 2.15 to 2.24 Å."}}, "hops": [{"hop": 1, "between": ["A", "A"], "largest_moves": "Cu by 1.6 Å", "r2SCAN_energies_along_it_eV": [0.0, 0.11, 0.31, 0.11, 0.0], "is_the_highest": true}], "a_sequence_of_hops_that_repeats": [1], "at_the_highest_saddle": "Nearest to the guest are 4 O at 1.91 to 1.92 Å."}, "r2SCAN_as_relaxed_by_sites_in_the_supercell_eV": {"96": 0.32, "324": 0.31, "96, for the larger cell's form and saddle": 0.32}, "structures": {"about": "The cells are the host's r²SCAN ones. The atoms are those within 4.5 Å of the guest, in Å from it, as r²SCAN relaxed them. The saddle needn't lie beside the lowest form.", "space_group": "I4_1/amd (141)", "conventional_cell_ang": [[6.624, 0.0, 0.0], [0.0, 6.624, 0.0], [0.0, 0.0, 5.988]], "supercell_ang": [[-9.935, 9.935, 8.982], [9.935, -9.935, 8.982], [9.935, 9.935, -8.982]], "lowest_form": ["Cu 0.00 0.00 0.00", "O 1.82 -0.25 0.26", "O -1.82 -0.24 -0.30", "O 0.42 1.76 -1.17", "O -0.42 -1.38 1.61", "O -0.43 1.80 1.13", "O 0.43 -1.40 -1.69", "Si -1.79 -1.56 0.74", "Si 1.78 -1.56 -0.79", "Zr 1.78 1.99 0.77", "Zr -1.78 1.99 -0.81", "O 1.67 0.65 2.61", "O -1.67 0.65 -2.66", "Zr 1.72 -1.49 2.27", "O 1.74 -2.70 0.33", "O -1.75 -2.69 -0.38", "Zr -1.71 -1.49 -2.32", "Si -1.66 1.85 2.22", "Si 1.66 1.84 -2.26", "O -2.88 1.91 1.14", "O 2.87 1.91 -1.18", "O -1.68 0.62 3.27", "O 1.68 0.62 -3.32", "O -2.91 -1.53 1.86", "O 2.91 -1.53 -1.90", "O 1.64 3.98 0.30", "O -1.65 3.99 -0.35", "O 0.43 -1.44 4.11", "Zr -1.70 -1.45 3.77", "O 3.79 1.88 1.16", "O -3.79 1.88 -1.21", "O 1.68 3.09 2.65", "Zr 1.69 -1.45 -3.81", "O 3.76 -1.45 1.81", "O -0.44 -1.44 -4.16", "O -1.67 3.09 -2.69", "O -3.76 -1.44 -1.85", "Si 1.66 1.85 3.72"], "highest_saddle": ["Cu 0.00 0.00 0.00", "O 1.64 -0.33 -0.92", "O 0.33 -1.64 0.92", "O -1.85 -0.31 -0.43", "O 0.31 1.85 0.43", "Si 1.72 -1.72 0.00", "O -0.55 1.73 -1.88", "O -1.73 0.55 1.88", "Zr -1.93 1.93 0.00", "Si -1.81 -1.58 -1.51", "Si 1.58 1.81 1.51", "Zr 1.62 1.89 -1.55", "Zr -1.89 -1.62 1.55", "O -0.52 -1.53 -2.49", "O 1.53 0.52 2.49", "O -1.83 -2.76 -0.40", "O 2.76 1.83 0.40", "O 1.66 -2.81 -1.14", "O 2.81 -1.66 1.14", "O 1.55 0.56 -3.37", "O -0.56 -1.55 3.37", "Zr 1.56 -1.58 -3.05", "Zr 1.58 -1.56 3.05", "Si -1.76 1.77 -2.98", "Si -1.77 1.76 2.98", "O -3.00 1.81 -1.92", "O -1.81 3.00 1.92", "O -3.00 -1.55 -2.58", "O 1.55 3.00 2.59", "O 1.54 3.89 -1.08", "O -3.89 -1.54 1.08", "O -1.78 3.92 -0.43", "O -3.92 1.78 0.43", "O -1.78 0.54 -4.04", "O -0.54 1.78 4.04"]}, "warnings_in_any_run_including_those_set_aside": {"cutoff_below_recommended": "The cutoff of 420 eV is below the recommended 500 eV.", "lost_moment": "An atom or the cell lost its initial magnetic moment.", "changed_spin": "The magnetic moment of an atom or the cell changed by 0.3 Bohr magnetons between two SCF runs.", "changed_orbitals": "An atom's p, d or f electrons moved to other orbitals or atoms between two SCF runs.", "neb_electronic_states": "The barrier may be based on energies from two different electronic states.", "neb_end_point": "The first end point is at least 1.301 eV higher than another geometry on the same side of the energy maximum, so the barrier from this end point is underestimated."}, "run_times": ["a first look at one charge, with several r²SCAN relaxations side by side, in our DFT code (97 atoms): 505 s on 16 vCPUs (AMD EPYC).", "a stretch of the search, which is many r²SCAN relaxations and elastic bands, in our DFT code, 2 runs (97 atoms): 2,066 to 6,251 s each on 16 vCPUs (AMD EPYC).", "r²SCAN single point, in our DFT code, 2 runs (97 atoms): 28 s each on 16 vCPUs (AMD EPYC).", "a stretch of the search, which is many r²SCAN relaxations and elastic bands, in our DFT code (325 atoms): 1,807 s on 32 vCPUs (AMD EPYC).", "r²SCAN single point, at the higher cutoff and on the finer mesh, in our DFT code, 2 runs (325 atoms): 213 to 247 s each on 16 vCPUs (AMD EPYC).", "relaxations in r²SCAN and then in HSE06, in our DFT code (97 atoms): 195 s on 16 vCPUs (AMD EPYC).", "elastic bands in r²SCAN and then in HSE06, with their ends' relaxations, in our DFT code (97 atoms): 742 s on 16 vCPUs (AMD EPYC).", "HSE06 single point, in our DFT code (97 atoms): 137 s on 16 vCPUs (AMD EPYC)."]}